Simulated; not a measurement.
{"material": "amorphous Si₄O₅N₂", "defect": "In in place of Si", "method": "These results are calculated by density functional theory, in the hybrid HSE06 unless a key names another functional. The film is modelled by 6 periodic cells, with no surface, which were chosen from 32 for a low energy, a wide gap and few dangling bonds. First learned NEP potentials quenched them from the melt at about 4 K/ps and a chosen density, with springs against gas molecules, and the learned PET-MAD-S 1.6 annealed those. r²SCAN then aged each by keeping whichever of over 100 local disturbances lowered it, and r²SCAN+rVV10 relaxed it to zero stress. Plain r²SCAN then relaxed its atoms once more. Each site is a random Si atom of a cell. The film only relaxes about the defect, and isn't melted or annealed with it, so an impurity that was there during growth may be bonded otherwise. Our plane-wave PAW DFT code relaxed each charge at fixed volume and spin, first in r²SCAN (500 eV) from distorted starts and from the neighbouring charges' structures, and then in HSE06 (450 eV) from the best of those, at the k-point (¼, ¼, ¼), with Γ too for the band edges. Spin–orbit coupling and zero-point motion are left out. Charged cells have Kumagai and Oba's correction, and vertical levels that of Gake et al., both in our own code, with the film's dielectric constants from perturbation theory in r²SCAN, at Γ in one to three of its cells.", "known_error": "In our tests, mostly on vacancies, H and main-group guests in oxides and nitrides, a site's thermodynamic level in HSE06 moved by 0.05 eV in VASP at the same structures (root mean square), by 0.2 in a cell four times as large, and by 0.2 with 60% more starts, which moved a mean of six sites by 0.1. Most hardly moved, and a few by 1 eV or more. Those starts moved HSE06's vertical levels by 0.4 eV, and formation energies in both HSE06 and r²SCAN by 0.2, apart from two sites in Si₃N₄. Where we compared them, HSE06's gaps of such cells lay from about 1.5 eV under measured ones (SiO₂ and AlN) to about 1 over (Nb₂O₅), so whether a level near an edge is in a real film's gap isn't settled.", "check_against_measurements": "We found no measured level of an identified defect in an amorphous nitride. In HSE06, eleven vertical levels in amorphous oxides were 0.9 eV from measured absorption, photoemission and detrapping energies (root mean square), which misses our bar of 0.6, though an absorption also has the attraction that these leave out. The error in a change was 1.2 eV, against 2.1 for predicting none. HSE06's thermodynamic levels in two silicate glasses failed against redox potentials in melts: under 80% of pairs were in order, and changes were worse than predicting none. A melt compensates each charge and these cells don't, and the errors follow the defect's charge, by about 1 eV for each unit.", "warnings": ["Some of these results are doubtful; see the notes after them."], "definitions": "A level is the Fermi level at which two relaxed charges are equal in energy, whatever barrier lies between them. A vertical level keeps the atoms of its first charge, and has no attraction between electron and hole. Each method's edges are its own highest filled and lowest empty levels of the same cell with nothing added. They can be tail states, and they and the film's own traps can lie on the miscoordinated atoms that a fast quench leaves. U is the level at which a charge gains an electron less that at which it loses one. It is given only at sites where every carrier is on or beside the defect, and the spin on the In changes in both steps with no bond between anions made or broken, so its mean needn't be the difference of the mean levels. A carrier counts as spread if under about half of it lies in a sphere of 15 atoms' volume. So small a cell can't hold a shallow, hydrogen-like state. A state with no unpaired electron is spin-restricted. Each method has its own state of each charge, which is the lowest that it found, except that one with a spread carrier has to be 0.7 eV lower to count, and one with a carrier trapped elsewhere 0.5 eV. Charges that weren't tried can be lower, as the film itself can trap further carriers. A bond is any contact within 0.45 Å of the covalent radii's sum that no third atom bridges at over 80°. Formation energies have the Fermi level at the method's own valence edge, and exchange atoms with tetragonal In and Si. They leave out what the glass itself gained, where undoing the defect shows a gain. If the In held all the change, its formal valence would be the charge plus 4. An atom's spin or share is that in its Voronoi cell.", "charges_tried": ["0", "−1", "−2"], "charges_left_out_as_too_large_for_the_cell": ["−3"], "site": "3 of 6", "place_angstrom": [4.88, 10.02, 9.55], "bonds_of_the_Si_that_was_there_in_r2scan": "O at 1.62, O at 1.62, N at 1.71, N at 1.74 Å", "the_host_cells_atoms_by_number_of_bonds_in_r2scan": {"N": {"2": 1, "3": 19}, "O": {"2": 49, "3": 1}, "Si": {"4": 40}}, "structure_before_relaxing_made_from_the_r2scan_host": {"lattice_angstrom": [[11.6, 0.267, -0.137], [0.267, 11.379, 0.111], [-0.137, 0.111, 11.269]], "positions_angstrom": {"N1": [10.66, 8.31, 9.76], "N2": [6.32, 10.65, 8.86], "N3": [9.03, 11.58, 1.66], "N4": [0.38, 2.73, 5.43], "N5": [5.75, 4.04, 0.46], "N6": [9.39, 2.13, 3.01], "N7": [0.46, 5.58, 5.05], "N8": [8.71, 9.1, 3.46], "N9": [8.63, 5.84, 7.69], "N10": [0.14, 0.65, 1.58], "N11": [6.67, 2.21, 2.33], "N12": [10.75, 4.31, 6.97], "N13": [6.75, 9.85, 6.01], "N14": [4.08, 11.04, 10.7], "N15": [3.14, 1.03, 8.37], "N16": [11.04, 7.17, 7.24], "N17": [11.23, 8.55, 4.75], "N18": [7.51, 11.49, 4.0], "N19": [1.23, 5.93, 2.29], "N20": [3.11, 2.29, 5.88], "O21": [8.53, 3.52, 9.01], "O22": [10.58, 6.41, 0.52], "O23": [11.06, 1.41, 7.45], "O24": [10.73, 4.4, 2.2], "O25": [3.9, 9.74, 8.29], "O26": [10.17, 6.84, 2.97], "O27": [8.75, 8.47, 7.62], "O28": [2.94, 11.08, 1.73], "O29": [3.9, 3.63, 8.17], "O30": [2.16, 3.85, 3.79], "O31": [10.66, 10.77, 3.22], "O32": [3.96, 5.94, 7.03], "O33": [4.07, 2.56, 1.99], "O34": [8.33, 3.08, 0.31], "O35": [1.47, 10.13, 3.6], "O36": [3.3, 7.2, 0.8], "O37": [1.34, 1.04, 10.48], "O38": [1.55, 10.59, 7.69], "O39": [4.62, 1.1, 4.02], "O40": [4.81, 9.13, 1.45], "O41": [5.85, 6.69, 0.59], "O42": [3.05, 4.59, 0.67], "O43": [1.83, 1.27, 3.64], "O44": [1.87, 7.54, 6.35], "O45": [5.56, 0.97, 6.52], "O46": [10.76, 10.06, 7.71], "O47": [6.25, 8.66, 4.02], "O48": [3.63, 11.07, 6.06], "O49": [3.56, 2.44, 10.71], "O50": [9.65, 4.41, 4.5], "O51": [1.16, 6.38, 10.83], "O52": [8.02, 4.45, 2.36], "O53": [11.61, 11.2, 5.51], "O54": [8.81, 10.16, 10.03], "O55": [7.75, 1.23, 9.98], "O56": [11.31, 10.87, 10.62], "O57": [6.25, 4.62, 7.84], "O58": [5.22, 0.18, 1.65], "O59": [1.4, 2.96, 7.97], "O60": [4.95, 8.57, 10.26], "O61": [7.26, 5.57, 10.06], "O62": [10.77, 5.58, 9.39], "O63": [6.6, 7.23, 6.44], "O64": [3.04, 6.22, 4.48], "O65": [4.67, 5.67, 9.63], "O66": [4.3, 8.2, 5.75], "O67": [10.1, 9.19, 1.02], "O68": [8.22, 11.56, 7.68], "O69": [10.29, 2.01, 10.48], "O70": [8.93, 7.15, 5.3], "Si71": [2.94, 1.07, 10.08], "Si72": [4.12, 3.39, 0.61], "Si73": [5.16, 1.51, 2.57], "Si74": [10.22, 0.91, 2.2], "Si75": [3.32, 6.95, 5.93], "Si76": [3.11, 10.95, 7.59], "Si77": [11.1, 5.98, 1.97], "Si78": [7.33, 9.91, 4.32], "Si79": [1.48, 0.11, 2.59], "Si80": [4.7, 5.01, 8.13], "Si81": [7.89, 1.13, 2.8], "Si82": [7.65, 4.85, 8.64], "Si83": [8.73, 2.47, 10.25], "Si84": [4.25, 1.02, 5.56], "Si85": [11.66, 11.25, 7.12], "Si86": [5.82, 5.58, 10.8], "Si87": [10.34, 5.67, 7.84], "Si88": [4.74, 7.85, 0.46], "Si89": [5.88, 8.44, 5.6], "Si90": [10.32, 8.54, 8.07], "Si91": [9.41, 10.02, 2.23], "Si92": [8.19, 7.19, 6.76], "Si93": [10.2, 9.68, 10.7], "Si94": [9.71, 7.88, 4.1], "Si95": [9.41, 3.85, 3.0], "Si96": [1.88, 2.52, 4.67], "Si97": [2.24, 5.98, 0.85], "Si98": [0.07, 2.6, 7.14], "Si99": [2.92, 2.53, 7.57], "Si100": [11.06, 4.46, 5.28], "Si101": [11.49, 0.99, 10.96], "Si102": [11.18, 6.78, 10.39], "Si103": [7.14, 3.5, 1.34], "Si104": [1.76, 5.41, 3.88], "Si105": [6.72, 11.09, 7.17], "Si106": [0.36, 7.08, 5.94], "Si107": [7.88, 11.23, 9.26], "Si108": [11.73, 10.12, 4.33], "Si109": [4.36, 10.63, 1.11], "In110": [4.88, 10.02, 9.55]}}, "gap_in_hse06_ev": 5.06, "gap_in_r2scan_ev": 4.09, "levels": [{"charges": "0/−1", "above_valence_edge_in_hse06_ev": 0.77, "below_conduction_edge_in_hse06_ev": 4.29, "above_valence_edge_in_r2scan_ev": 0.18, "notes_on_hse06": ["Here a carrier lies mainly on the film's atoms beyond the defect's first neighbours at charge 0, in a trap that the film has anyway or that the defect made."]}, {"charges": "−1/−2", "above_valence_edge_in_hse06_ev": 4.27, "below_conduction_edge_in_hse06_ev": 0.79, "above_valence_edge_in_r2scan_ev": 3.47, "notes_on_hse06": ["Here a carrier lies mainly on the film's atoms beyond the defect's first neighbours at charge −2, in a trap that the film has anyway or that the defect made."]}], "states_in_hse06": [{"charge": "0", "unpaired_electrons": 1, "carriers": "some trapped elsewhere in the film", "lowest_of_the_charges_tried_at_fermi_levels": "below 0.77 eV", "formation_energy_in_r2scan_ev": 5.77, "bonds_of_the_added_In": "O at 2.00, O at 2.02, N at 2.04, N at 2.11 Å", "atoms_with_most_spin": [{"atom": "N18", "spin": 0.79, "from_the_added_atom_angstrom": 6.3, "bonds": "Si at 1.67, Si at 1.68 Å"}], "unpaired_electrons_tried_in_either_method": [1], "starts": {"HSE06": 3, "r²SCAN": 15}, "largest_force_ev_per_angstrom": 0.013, "relaxed_positions_of_atoms_that_moved_over_0.15_angstrom": {"N2": [6.5, 10.63, 8.66], "N9": [8.71, 5.96, 7.8], "N11": [6.58, 2.11, 2.12], "N13": [6.77, 9.95, 5.86], "N14": [4.01, 11.19, 10.91], "N18": [7.57, 11.33, 3.76], "O25": [3.36, 9.64, 8.1], "O27": [8.94, 8.61, 7.55], "O28": [2.74, 10.75, 1.88], "O35": [1.33, 10.31, 3.94], "O36": [3.34, 7.02, 1.38], "O38": [1.53, 11.1, 6.89], "O39": [4.88, 1.52, 4.13], "O45": [5.8, 1.14, 6.48], "O46": [11.12, 10.07, 7.83], "O47": [6.29, 8.47, 4.07], "O48": [3.98, 11.14, 6.05], "O49": [3.53, 2.54, 10.58], "O51": [1.23, 6.56, 10.97], "O53": [10.94, 11.18, 5.52], "O54": [8.94, 10.21, 9.94], "O58": [4.93, 0.07, 2.05], "O60": [4.1, 8.18, 10.35], "O62": [10.96, 5.61, 9.39], "O63": [6.67, 7.4, 6.64], "O68": [8.41, 11.59, 7.54], "Si76": [3.06, 11.01, 7.41], "Si78": [7.33, 9.74, 4.23], "Si81": [7.83, 1.13, 2.57], "Si84": [4.42, 1.18, 5.62], "Si85": [11.56, 11.38, 7.0], "Si88": [4.56, 7.75, 0.59], "Si90": [10.49, 8.59, 8.08], "Si92": [8.28, 7.29, 6.83], "Si105": [6.87, 11.17, 7.07], "Si107": [8.01, 11.25, 9.13], "Si108": [11.52, 10.15, 4.43], "Si109": [4.22, 10.58, 1.22], "In110": [4.81, 9.85, 9.5]}}, {"charge": "−1", "unpaired_electrons": 0, "lowest_of_the_charges_tried_at_fermi_levels": "above 0.77 eV and below 4.27 eV", "formation_energy_in_r2scan_ev": 5.95, "correction_included_in_hse06_ev": 0.25, "bonds_of_the_added_In": "O at 2.01, O at 2.03, N at 2.04, N at 2.11 Å", "unpaired_electrons_tried_in_either_method": [0], "starts": {"HSE06": 1, "r²SCAN": 8}, "largest_force_ev_per_angstrom": 0.031, "relaxed_positions_of_atoms_that_moved_over_0.15_angstrom": {"N2": [6.5, 10.66, 8.68], "N6": [9.27, 2.04, 2.96], "N9": [8.72, 5.96, 7.79], "N11": [6.59, 2.06, 2.02], "N14": [4.03, 11.21, 10.93], "N18": [7.41, 11.4, 3.78], "N19": [1.14, 5.8, 2.35], "O24": [10.6, 4.33, 2.16], "O25": [3.41, 9.65, 8.08], "O27": [8.94, 8.59, 7.55], "O28": [2.67, 10.72, 1.84], "O35": [1.32, 10.31, 3.94], "O36": [3.33, 7.02, 1.37], "O38": [1.54, 11.09, 6.9], "O39": [4.82, 1.7, 4.14], "O45": [5.8, 1.13, 6.48], "O46": [11.12, 10.06, 7.84], "O48": [3.98, 11.17, 6.02], "O49": [3.52, 2.55, 10.57], "O51": [1.23, 6.55, 10.97], "O52": [7.9, 4.34, 2.41], "O53": [10.94, 11.17, 5.53], "O54": [8.94, 10.22, 9.94], "O55": [7.83, 1.26, 9.87], "O58": [4.81, 0.06, 2.15], "O60": [4.08, 8.2, 10.34], "O62": [10.96, 5.61, 9.39], "O63": [6.68, 7.35, 6.59], "O68": [8.41, 11.59, 7.56], "Si76": [3.08, 11.01, 7.39], "Si81": [7.8, 1.04, 2.61], "Si84": [4.44, 1.21, 5.6], "Si85": [11.57, 11.38, 7.01], "Si88": [4.54, 7.76, 0.58], "Si90": [10.49, 8.58, 8.09], "Si97": [2.21, 5.95, 0.99], "Si105": [6.88, 11.15, 7.06], "Si107": [8.01, 11.26, 9.13], "Si108": [11.51, 10.16, 4.42], "Si109": [4.18, 10.59, 1.25], "In110": [4.82, 9.87, 9.52]}}, {"charge": "−2", "unpaired_electrons": 1, "carriers": "some trapped elsewhere in the film", "lowest_of_the_charges_tried_at_fermi_levels": "above 4.27 eV", "formation_energy_in_r2scan_ev": 9.42, "correction_included_in_hse06_ev": 0.98, "bonds_of_the_added_In": "O at 2.01, O at 2.03, N at 2.04, N at 2.10 Å", "atoms_with_most_spin": [{"atom": "Si91", "spin": 0.67, "from_the_added_atom_angstrom": 5.1, "bonds": "O at 1.66, N at 1.74, N at 1.76 Å"}], "other_minima": [{"uncorrected_energy_over_this_in_hse06_ev": 0.73, "unpaired_electrons": 1, "carriers": "on or beside the defect"}], "unpaired_electrons_tried_in_either_method": [1], "starts": {"HSE06": 3, "r²SCAN": 16}, "largest_force_ev_per_angstrom": 0.031, "relaxed_positions_of_atoms_that_moved_over_0.15_angstrom": {"N2": [6.53, 10.67, 8.67], "N3": [9.0, 11.45, 1.51], "N6": [9.22, 1.98, 2.91], "N9": [8.72, 5.97, 7.77], "N11": [6.56, 2.03, 1.95], "N13": [6.82, 9.91, 5.9], "N14": [4.02, 11.21, 10.96], "N18": [7.25, 11.39, 3.68], "N19": [1.13, 5.78, 2.36], "O24": [10.58, 4.31, 2.17], "O25": [3.51, 9.65, 8.08], "O27": [8.97, 8.6, 7.54], "O28": [2.59, 10.66, 1.82], "O35": [1.35, 10.28, 4.0], "O36": [3.31, 7.02, 1.37], "O38": [1.59, 11.07, 6.97], "O39": [4.84, 1.78, 4.16], "O45": [5.82, 1.14, 6.48], "O46": [11.18, 10.04, 7.92], "O48": [4.01, 11.18, 6.02], "O49": [3.52, 2.55, 10.58], "O50": [9.64, 4.23, 4.5], "O51": [1.21, 6.53, 10.98], "O52": [7.89, 4.3, 2.42], "O53": [10.98, 11.15, 5.64], "O54": [8.99, 10.23, 9.88], "O55": [7.85, 1.27, 9.83], "O58": [4.65, 0.08, 2.22], "O60": [4.09, 8.22, 10.35], "O62": [10.95, 5.59, 9.39], "O63": [6.7, 7.36, 6.59], "O67": [10.01, 9.09, 0.91], "O68": [8.42, 11.61, 7.52], "Si74": [10.12, 0.7, 2.22], "Si76": [3.14, 11.01, 7.41], "Si78": [7.3, 9.85, 4.18], "Si79": [1.37, 0.04, 2.74], "Si81": [7.77, 0.99, 2.54], "Si84": [4.46, 1.23, 5.6], "Si88": [4.53, 7.77, 0.59], "Si90": [10.51, 8.57, 8.09], "Si91": [8.75, 9.75, 1.76], "Si92": [8.31, 7.3, 6.79], "Si95": [9.3, 3.68, 2.99], "Si97": [2.2, 5.94, 1.0], "Si105": [6.89, 11.15, 7.05], "Si107": [8.04, 11.28, 9.11], "Si108": [11.49, 10.19, 4.45], "Si109": [4.12, 10.58, 1.27]}}], "notes_on_the_results": {"warnings": ["HSE06 often shares a hole between two O in silica, as at five of our six sites of Al there, where spin resonance finds it on one."]}}